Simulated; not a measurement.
{"material": "amorphous SiO₂/largely crystalline HfO₂ with an oxide layer of 50% Al and 50% Y", "family": "dipole layers between amorphous silica and largely crystalline hafnia", "design": {"dopant": "Y", "codopant": "Al", "share": 50}, "added_cations_1e14_per_cm2": {"Al": 3.63, "Y": 3.63}, "method": "Learned potentials made this structure. NEP89 quenched the two films, and PET-MAD relaxed them, and then, with every mass set to 25 u, melted the middle of the stack at 5000 K, held it at 3200 K for 4.5 ps, cooled it to 1400 K in 9 ps and then to 100 K, and relaxed it. r²SCAN at 500 eV (PAW, Γ point, dipole correction) then relaxed it for up to 12 steps, towards 0.12 eV/Å. Atoms tagged 0 stayed where the potentials put them, and those tagged 2 moved as one body. The undoped stacks' and crystalline oxides' values were calculated beforehand in the DFT code, with the same PAW files. A threshold shift is the vacuum step of a blank, which is the same stack with a layer of HfO₂, less this stack's.", "check_against_measurements": "This method missed its check: for six elements, differences between mean shifts were 0.32 V off, where 0.25 was allowed and predicting no change gives 0.44. That supports a large change's direction, and not its size. The other quantities are unchecked. Measured with Al alone, in other stacks: +40 mV for each 10¹⁴/cm² (Suarez-Segovia et al., IEEE Electron Device Letters), and +0.12 V for 0.56 nm of its oxide (Zheng et al., IEEE Transactions on Electron Devices, 2022). Measured with Y alone, in other stacks: −0.14 V for 0.1 nm of its oxide, and −0.22 V for 0.7 nm (Zheng et al., IEEE Transactions on Electron Devices, 2022).", "limits": "There is no silicon channel, gate metal or fixed charge, and the layer was put at the interface by hand. The potentials have no explicit long-range electrostatics. PET-MAD's energies favour large dipoles more than r²SCAN's do, so it probably exaggerates differences between layers. The slab's free faces can set its gap. The melt's height is fixed by an assumed volume for each oxide, which the added thickness mostly repeats.", "note": "This is one small glass. Its step scatters from glass to glass by 0.6 to 1.2 V, depending on the layer, so only the mean of many is a prediction. A state's shares are as the DFT code divides it among the atoms, and another division would give other shares.", "zero_of_the_shifts": "The blank only adds HfO₂ to HfO₂, which should shift nothing, yet its vacuum step lies 0.26 ± 0.05 V from that of the stack with no layer, for an unknown cause. So the zero of these shifts is unsure by about that much, and those from the blank were mostly more negative than the measured ones. This layer's mean shift is negative from the blank and positive from the stack with no layer, so the calculation doesn't show which way it moves a threshold.", "threshold_shift_of_all_cells_V": {"mean": -0.181, "standard_error": 0.07, "cells": 128, "mean_from_the_stack_with_no_layer": 0.084}, "r2SCAN": {"vacuum_step_hafnia_less_silica_eV": -1.107, "slab_gap_eV": 3.893, "highest_filled_state_shares": {"O": 0.94, "Si": 0.01, "Hf": 0.0, "Al": 0.02, "Y": 0.03}, "lowest_empty_state_shares": {"O": 0.41, "Si": 0.0, "Hf": 0.59, "Al": 0.0, "Y": 0.0}, "threshold_shift_V": -0.568, "largest_force_left_eV_per_angstrom": 0.094, "dopants": {"Al": {"effective_coordination_number": 3.91, "oxygen_bond_angstrom": 1.762, "share_of_its_oxygens_on_Si": 0.43, "share_of_its_oxygens_on_Hf": 0.36}, "Y": {"effective_coordination_number": 4.43, "oxygen_bond_angstrom": 2.205, "share_of_its_oxygens_on_Si": 0.65, "share_of_its_oxygens_on_Hf": 0.41}}, "Si_O_Si_bridges": 40, "oxygens_on_one_Si": 16, "O_O_bonds": 0}, "structure_from_the_learned_potentials": {"cell_angstrom": [10.5, 10.5, 29.0], "elements": "O O O Si O O O Si Si Si O O O O Si O O O O O O O O O O Si Si O O O Si Si O Si O O Si O O O Si Si Si O Si O O Si O O O O O O O O Si O Si O O Si Si O Si O Si Si O Si O O O Hf O O Hf O O Hf O O O Hf O O Hf Hf Hf O O Hf Hf O O O Hf Hf O O O O O O O Hf O Hf Hf Hf O O O O O O O Hf O O Hf O O Hf O Hf O O O Hf Hf O Hf O O O O O O O O Hf Hf O O O O O O Al O Al O Y O O Al Y Y O Y O Al O", "tags": "10011101101011011000001010011010111000100000101001110010001011000011011122122111111212222111221121222212211112121222111122112111111121211222212111111111111111111111", "positions_angstrom": [[8.839, 0.438, 14.31], [8.244, 7.063, 5.185], [1.873, 1.411, 7.004], [9.544, 3.381, 15.862], [1.308, 6.152, 12.792], [2.546, 8.299, 12.016], [1.326, 9.439, 7.273], [7.085, 6.178, 10.913], [0.18, 3.028, 9.427], [7.905, 9.722, 8.48], [6.616, 1.881, 13.91], [9.821, 8.393, 6.463], [8.328, 6.266, 11.875], [2.293, 0.455, 11.762], [4.308, 3.884, 6.393], [10.224, 10.423, 12.093], [3.847, 3.856, 10.649], [9.495, 9.501, 8.81], [7.973, 9.884, 5.27], [5.726, 4.216, 5.67], [7.394, 2.097, 5.537], [3.8, 10.243, 7.498], [7.725, 9.937, 18.111], [7.485, 3.846, 7.586], [7.469, 5.916, 9.352], [7.238, 3.66, 5.974], [0.405, 1.994, 6.753], [1.765, 3.432, 9.186], [6.103, 4.957, 11.303], [1.698, 5.361, 7.74], [3.061, 9.653, 11.226], [2.68, 9.256, 8.121], [2.3, 6.282, 10.21], [4.242, 7.663, 16.061], [0.284, 2.209, 10.852], [7.784, 0.582, 7.6], [1.443, 4.853, 6.21], [3.001, 4.612, 5.699], [4.67, 3.633, 13.132], [8.394, 4.509, 5.195], [8.338, 4.94, 8.444], [3.43, 1.327, 7.394], [1.965, 6.646, 8.679], [0.536, 7.417, 8.736], [6.297, 9.16, 11.12], [4.382, 4.26, 7.997], [9.53, 4.209, 9.408], [0.031, 8.687, 7.866], [7.431, 8.528, 7.442], [2.606, 9.566, 9.697], [5.443, 8.617, 15.47], [7.146, 9.629, 12.435], [0.649, 3.451, 6.117], [0.347, 5.81, 5.406], [6.956, 9.814, 9.788], [4.195, 2.248, 6.306], [9.213, 5.822, 5.721], [9.158, 5.789, 7.348], [4.651, 4.584, 11.857], [9.852, 1.128, 5.873], [6.189, 7.573, 10.936], [0.782, 1.119, 11.994], [8.248, 0.815, 6.046], [3.086, 7.684, 8.06], [8.273, 8.459, 6.026], [10.147, 2.132, 8.149], [2.475, 6.654, 11.784], [3.424, 3.452, 9.17], [3.798, 1.894, 8.866], [7.678, 1.246, 14.995], [4.178, 8.413, 17.547], [4.727, 9.738, 11.507], [9.162, 1.088, 21.539], [5.238, 9.925, 22.24], [6.873, 5.014, 14.362], [3.964, 2.782, 23.438], [5.438, 6.246, 21.927], [1.788, 7.712, 17.94], [0.074, 10.281, 19.628], [2.936, 4.642, 19.572], [1.388, 4.677, 18.22], [7.16, 6.997, 20.838], [7.586, 2.37, 18.798], [2.858, 7.808, 23.184], [9.838, 8.274, 17.927], [1.07, 4.458, 21.744], [5.332, 2.712, 21.897], [7.792, 1.046, 23.076], [0.4, 6.455, 21.727], [9.403, 8.222, 13.728], [5.009, 2.518, 19.805], [8.767, 0.773, 19.216], [2.618, 4.461, 23.047], [3.419, 9.763, 23.632], [8.947, 4.038, 21.254], [8.247, 9.663, 20.436], [10.499, 2.656, 22.004], [5.79, 2.847, 17.98], [6.037, 8.194, 22.729], [6.886, 6.033, 23.425], [3.824, 4.366, 21.402], [6.352, 4.431, 21.52], [10.101, 2.657, 19.652], [8.752, 9.567, 23.038], [1.163, 8.403, 22.274], [0.301, 6.395, 17.642], [2.163, 1.094, 17.329], [5.959, 9.604, 17.371], [8.587, 4.168, 19.234], [8.013, 7.667, 22.599], [3.484, 0.551, 14.586], [9.16, 2.715, 23.557], [3.008, 7.557, 15.108], [1.487, 2.791, 23.61], [1.588, 6.217, 23.488], [1.142, 0.8, 22.069], [4.841, 9.632, 19.892], [8.272, 8.027, 19.284], [0.991, 9.766, 15.688], [4.522, 6.245, 19.473], [10.249, 9.896, 21.476], [3.891, 7.836, 21.526], [9.607, 7.829, 21.044], [1.77, 1.014, 15.284], [6.175, 0.102, 23.815], [0.859, 9.704, 17.833], [2.381, 9.82, 19.271], [9.556, 4.088, 17.336], [6.661, 7.618, 18.072], [3.313, 8.03, 19.458], [0.877, 2.6, 18.076], [1.977, 6.444, 20.246], [7.924, 4.359, 22.923], [6.753, 4.722, 18.377], [6.455, 0.984, 21.511], [5.009, 0.896, 17.8], [5.374, 3.344, 15.964], [6.685, 2.798, 23.406], [9.316, 6.092, 22.935], [3.841, 0.986, 21.562], [4.043, 6.074, 23.446], [3.714, 0.87, 19.391], [2.717, 1.182, 23.208], [2.345, 2.576, 19.542], [9.309, 6.049, 19.078], [0.079, 6.44, 15.687], [1.074, 1.931, 13.403], [3.852, 5.959, 12.233], [4.809, 6.158, 16.532], [8.916, 9.738, 13.051], [8.217, 2.459, 15.912], [4.076, 4.518, 16.245], [2.695, 4.272, 15.328], [8.556, 6.13, 13.966], [4.085, 4.123, 17.97], [6.643, 0.271, 15.783], [5.998, 3.542, 14.286], [0.991, 7.923, 14.388], [5.334, 10.371, 13.979], [9.641, 4.227, 14.495], [1.281, 4.163, 13.9], [0.548, 2.694, 15.895], [5.726, 6.136, 18.164], [10.064, 0.957, 17.627]]}, "structure_after_r2SCAN": {"cell_angstrom": [10.5, 10.5, 29.0], "elements": "O O O Si O O O Si Si Si O O O O Si O O O O O O O O O O Si Si O O O Si Si O Si O O Si O O O Si Si Si O Si O O Si O O O O O O O O Si O Si O O Si Si O Si O Si Si O Si O O O Hf O O Hf O O Hf O O O Hf O O Hf Hf Hf O O Hf Hf O O O Hf Hf O O O O O O O Hf O Hf Hf Hf O O O O O O O Hf O O Hf O O Hf O Hf O O O Hf Hf O Hf O O O O O O O O Hf Hf O O O O O O Al O Al O Y O O Al Y Y O Y O Al O", "tags": "10011101101011011000001010011010111000100000101001110010001011000011011122122111111212222111221121222212211112121222111122112111111121211222212111111111111111111111", "positions_angstrom": [[8.803, 0.697, 14.158], [8.244, 7.063, 5.185], [1.873, 1.411, 7.004], [9.442, 3.594, 15.773], [1.245, 6.297, 12.746], [2.534, 8.394, 11.973], [1.326, 9.439, 7.273], [7.071, 6.233, 10.885], [0.173, 3.043, 9.41], [7.905, 9.722, 8.48], [6.553, 2.095, 13.8], [9.821, 8.393, 6.463], [8.31, 6.34, 11.846], [2.322, 0.558, 11.732], [4.308, 3.884, 6.393], [10.284, 10.45, 12.09], [3.812, 3.927, 10.616], [9.495, 9.501, 8.81], [7.973, 9.884, 5.27], [5.726, 4.216, 5.67], [7.394, 2.097, 5.537], [3.8, 10.243, 7.498], [7.59, 10.184, 17.97], [7.485, 3.846, 7.586], [7.463, 5.932, 9.332], [7.238, 3.66, 5.974], [0.405, 1.994, 6.753], [1.759, 3.426, 9.161], [6.066, 5.03, 11.269], [1.698, 5.361, 7.74], [3.048, 9.735, 11.19], [2.68, 9.256, 8.121], [2.279, 6.308, 10.213], [4.118, 7.918, 15.93], [0.261, 2.243, 10.836], [7.784, 0.582, 7.6], [1.443, 4.853, 6.21], [3.001, 4.612, 5.699], [4.581, 3.726, 13.078], [8.394, 4.509, 5.195], [8.338, 4.94, 8.444], [3.43, 1.327, 7.394], [1.965, 6.646, 8.679], [0.536, 7.417, 8.736], [6.278, 9.226, 11.098], [4.382, 4.26, 7.997], [9.528, 4.221, 9.401], [0.031, 8.687, 7.866], [7.431, 8.528, 7.442], [2.567, 9.615, 9.677], [5.315, 8.861, 15.323], [7.109, 9.77, 12.385], [0.649, 3.451, 6.117], [0.347, 5.81, 5.406], [6.941, 9.851, 9.76], [4.195, 2.248, 6.306], [9.213, 5.822, 5.721], [9.158, 5.789, 7.348], [4.605, 4.682, 11.813], [9.852, 1.128, 5.873], [6.186, 7.638, 10.922], [0.797, 1.186, 11.977], [8.248, 0.815, 6.046], [3.086, 7.684, 8.06], [8.273, 8.459, 6.026], [10.147, 2.132, 8.149], [2.444, 6.754, 11.77], [3.417, 3.456, 9.157], [3.798, 1.894, 8.866], [7.622, 1.454, 14.868], [4.029, 8.691, 17.401], [4.709, 9.816, 11.437], [8.945, 1.368, 21.418], [5.021, 10.204, 22.119], [6.733, 5.227, 14.282], [3.748, 3.062, 23.317], [5.22, 6.525, 21.806], [1.64, 7.953, 17.803], [-0.148, 10.496, 19.503], [2.774, 4.91, 19.443], [1.229, 4.922, 18.107], [6.95, 7.277, 20.71], [7.408, 2.636, 18.688], [2.641, 8.087, 23.063], [9.677, 8.501, 17.818], [0.853, 4.738, 21.624], [5.114, 2.992, 21.776], [7.575, 1.325, 22.955], [0.183, 6.734, 21.606], [9.275, 8.402, 13.707], [4.797, 2.79, 19.676], [8.581, 1.04, 19.09], [2.401, 4.74, 22.926], [3.202, 10.042, 23.512], [8.727, 4.302, 21.135], [8.018, 9.946, 20.318], [10.282, 2.936, 21.883], [5.62, 3.106, 17.883], [5.82, 8.473, 22.608], [6.669, 6.312, 23.304], [3.607, 4.645, 21.281], [6.135, 4.71, 21.399], [9.914, 2.912, 19.547], [8.535, 9.846, 22.917], [0.946, 8.682, 22.154], [0.148, 6.637, 17.565], [2.07, 1.358, 17.299], [5.83, 9.861, 17.221], [8.406, 4.434, 19.123], [7.796, 7.946, 22.478], [3.44, 0.779, 14.592], [8.944, 2.995, 23.436], [2.895, 7.776, 14.968], [1.27, 3.07, 23.489], [1.371, 6.496, 23.367], [0.925, 1.079, 21.948], [4.634, 9.908, 19.778], [8.099, 8.302, 19.18], [0.913, 9.991, 15.608], [4.345, 6.514, 19.336], [10.032, 10.175, 21.355], [3.674, 8.115, 21.405], [9.39, 8.119, 20.934], [1.719, 1.231, 15.272], [5.958, 0.382, 23.694], [0.675, 9.922, 17.738], [2.183, 10.066, 19.166], [9.4, 4.328, 17.228], [6.506, 7.881, 17.946], [3.139, 8.295, 19.332], [0.728, 2.855, 18.009], [1.779, 6.718, 20.12], [7.707, 4.638, 22.802], [6.588, 4.995, 18.266], [6.238, 1.263, 21.39], [4.885, 1.142, 17.676], [5.24, 3.568, 15.865], [6.468, 3.077, 23.285], [9.099, 6.371, 22.814], [3.624, 1.265, 21.441], [3.826, 6.353, 23.325], [3.53, 1.121, 19.242], [2.5, 1.461, 23.087], [2.16, 2.852, 19.467], [9.17, 6.296, 19.016], [-0.083, 6.669, 15.615], [1.051, 2.043, 13.354], [3.828, 6.065, 12.201], [4.677, 6.415, 16.417], [8.862, 9.908, 12.995], [8.123, 2.659, 15.812], [3.957, 4.774, 16.113], [2.582, 4.533, 15.186], [8.445, 6.331, 13.958], [3.912, 4.38, 17.831], [6.596, 0.452, 15.628], [5.911, 3.731, 14.218], [0.872, 8.122, 14.321], [5.245, 10.619, 13.856], [9.528, 4.418, 14.393], [1.16, 4.302, 13.792], [0.453, 2.927, 15.806], [5.566, 6.408, 18.049], [9.933, 1.213, 17.516]]}, "run_times": ["melt and quench of 2 cells with the learned potential PET-MAD, 64 runs (164 atoms): 1,967 to 5,320 s each on 4 vCPUs (AMD EPYC, Intel Xeon).", "r²SCAN relaxation, 128 runs (164 atoms): 101 to 835 s each on 16 vCPUs (AMD EPYC, Intel Xeon).", "HSE06 single point, 4 runs (164 atoms): 487 to 615 s each on 16 vCPUs (AMD EPYC)."]}